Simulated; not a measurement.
{"formula": "InCrTe2", "space_group": "R-3m", "property": "plasma frequency and Fermi velocity", "method": {"name": "r²SCAN+rVV10", "program": "The DFT code and BoltzTraP2 26.3.1", "known_error": "In our tests on 28 metals, its plasma frequencies missed the measured ones by 13% in the median and were mostly too high, most of all in the magnets Fe and FeSn, at 1.7 and 2.6 times the measured."}, "notes": ["BoltzTraP2 interpolated the bands from 299 irreducible k-points. The sums over the Fermi surface are at 300 K, without spin–orbit coupling. The plasma frequency is Drude's, unscreened. All electrons are taken to have one mean free path λ, which isn't calculated. Correlations that make electrons heavier are left out.", "These are the figures of the magnetic order that is given, and can change much with that order.", "The remaining notes are on the crystal's structure and ground state.", "r²SCAN+rVV10 can give a metal moments that are too large, or that the real one lacks, and can choose the wrong order.", "r²SCAN puts the magnetic metals Cr, Fe and Co too low in energy beside many of their compounds, so this crystal's energy above the hull may be too high."], "caution": "The crystal's structure or ground state is in some doubt; see the notes after the results.", "structure": {"cell": {"a": 4.179, "c": 21.188}, "sites": [["In", "3a", 0, 0, 0], ["Cr", "3b", 0, 0, 0.5], ["Te", "6c", 0, 0, 0.2364]], "relaxed_in": "r²SCAN+rVV10", "starting_structure": "a calculated one from the Alexandria database"}, "values": {"plasma_frequency_eV": 2.54, "rms_fermi_velocity_1e5_m_per_s": 3.0, "resistivity_times_mean_free_path_1e-16_ohm_m2": 33.2, "lowest_plasma_frequency_eV": 1.59, "highest_plasma_frequency_eV": 2.9, "resistivity_times_mean_free_path_along_best_axis_1e-16_ohm_m2": 29.8, "resistivity_times_mean_free_path_along_worst_axis_1e-16_ohm_m2": 43.4}, "ground_state": {"method": "r²SCAN+rVV10", "program": "dft", "energy_above_hull_meV_per_atom": 52, "magnetic_order": "antiferromagnetic"}, "notes_on_the_results": {"notes": ["The plasma frequency is 2.90 eV in the ab plane and 1.59 along c, with a root mean square of 2.54. On their own k-mesh, these sums have 0.73 states per eV and atom at the Fermi level.", "The resistivity times λ is 29.8 × 10⁻¹⁶ Ω m² in the ab plane and 43.4 along c, with a harmonic mean of 33.2.", "The remaining notes are on the crystal's structure and ground state.", "Against the structure on which the magnetic orders were first compared, the lowest one's relaxation strains the crystal by up to 3.4% and shifts atoms by up to 0.05 Å."]}, "run_times": {"this_property": ["r²SCAN+rVV10 single point with band energies, 5 runs (8 atoms, 1,024 k-points, spin-polarised): from 19 s (bands at 49 k-points) to 31 s (bands at 320 k-points) on 16 vCPUs (Intel Xeon), summing to 2.1 min.", "BoltzTraP2, band interpolation and Boltzmann transport, 3 runs (8 atoms, 8 bands): from 5 s (49 irreducible k-points) to 6 s (299 irreducible k-points) on 4 vCPUs (Intel Xeon), summing to 17 s.", "Together these used 35 vCPU-minutes."]}}